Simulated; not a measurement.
{"material": "amorphous SiO₂/largely crystalline HfO₂ with an oxide layer of 50% Be and 50% V, at 10.9×10¹⁴ cations/cm²", "family": "thinner and thicker dipole layers between amorphous silica and largely crystalline hafnia", "design": {"dopant": "V", "codopant": "Be", "share": 50, "cations": 12}, "added_cations_1e14_per_cm2": {"Be": 5.44, "V": 5.44}, "method": "Learned potentials made this structure. NEP89 quenched the two films, and PET-MAD relaxed them, and then, with every mass set to 25 u, melted the middle of the stack at 5000 K, held it at 3200 K for 4.5 ps, cooled it to 1400 K in 9 ps and then to 100 K, and relaxed it. r²SCAN at 500 eV (PAW, Γ point, dipole correction) then relaxed it for up to 12 steps, towards 0.12 eV/Å. Atoms tagged 0 stayed where the potentials put them, and those tagged 2 moved as one body. The undoped stacks' and crystalline oxides' values were calculated beforehand in the DFT code, with the same PAW files. A threshold shift is the vacuum step of a blank, which is the same stack with a layer of HfO₂, less this stack's. The blank's layer has as many cations as this one. What HSE06 adds to the blank is taken from a blank with eight. No cell was tested for whether bonds still join the silica to the hafnia.", "check_against_measurements": "At this dose the method failed its check. With La, Al and Y, mean shifts from the blank were 0.37 V off, where predicting no shift gives 0.29, though the three came out in the measured order. From the stack with no layer, which wasn't the check's zero, they were 0.20 V off. The measured values were interpolated or scaled from other doses, and the other elements and quantities are unchecked at this one. No measured shift was compared for Be. No measured shift was compared for V.", "limits": "There is no silicon channel, gate metal or fixed charge, and the layer was put at the interface by hand. The potentials have no explicit long-range electrostatics. PET-MAD's energies favour large dipoles more than r²SCAN's do, so it probably exaggerates differences between layers. The slab's free faces can set its gap. The melt's height is fixed by an assumed volume for each oxide, which the added thickness mostly repeats.", "note": "This is one small glass. Its step scatters from glass to glass by 0.6 to 1.2 V, depending on the layer, so only the mean of many is a prediction. A state's shares are as the DFT code divides it among the atoms, and another division would give other shares.", "zero_of_the_shifts": "The blank only adds HfO₂ to HfO₂, which should shift nothing, yet its vacuum step lies 0.41 ± 0.05 V from that of the stack with no layer, for an unknown cause. So the zero of these shifts is unsure by about that much, and those from the blank were mostly more negative than the measured ones. This layer's mean shift is negative from the blank and positive from the stack with no layer, so the calculation doesn't show which way it moves a threshold.", "threshold_shift_of_all_cells_V": {"mean": -0.042, "standard_error": 0.078, "cells": 124, "mean_from_the_stack_with_no_layer": 0.357}, "r2SCAN": {"vacuum_step_hafnia_less_silica_eV": -2.503, "slab_gap_eV": 1.219, "highest_filled_state_shares": {"Si": 0.03, "O": 0.95, "Hf": 0.0, "V": 0.0, "Be": 0.02}, "lowest_empty_state_shares": {"Si": 0.0, "O": 0.23, "Hf": 0.03, "V": 0.74, "Be": 0.0}, "threshold_shift_V": 1.05, "largest_force_left_eV_per_angstrom": 0.117, "dopants": {"Be": {"effective_coordination_number": 3.42, "oxygen_bond_angstrom": 1.606, "share_of_its_oxygens_on_Si": 0.39, "share_of_its_oxygens_on_Hf": 0.28}, "V": {"effective_coordination_number": 3.98, "oxygen_bond_angstrom": 1.73, "share_of_its_oxygens_on_Si": 0.12, "share_of_its_oxygens_on_Hf": 0.58}}, "Si_O_Si_bridges": 41, "oxygens_on_one_Si": 14, "O_O_bonds": 0}, "structure_from_the_learned_potentials": {"cell_angstrom": [10.5, 10.5, 30.0], "elements": "Si O Si O O O O O O Si O O Si O O O Si O O O Si O O O Si O O O O O Si O Si Si Si Si Si Si O O O O O Si Si O O O Si O O Si O Si Si O O Si O Si O O O O Si O O O O O Si O O O O Hf O O O O Hf O O Hf O Hf Hf O O O O O Hf O Hf O Hf O Hf Hf Hf O Hf O Hf O Hf O Hf O O Hf O O Hf O Hf O O O O O O Hf Hf Hf Hf O O O O Hf O O O O O O O O O Hf O O O V O O V O Be V O O O O O Be O Be O V V O O O O O O O Be O O Be V Be O", "tags": "110101100111101110000000111110101111000111001001001010011001101110010001122221121222121211112112111212122211222112112211121112211222222211112212111111111111111111111111111111111", "positions_angstrom": [[0.226, 2.404, 12.515], [7.365, 2.47, 13.642], [9.562, 9.841, 6.53], [5.489, 4.593, 11.711], [8.583, 8.67, 5.922], [1.505, 1.574, 12.023], [2.486, 0.502, 9.838], [3.155, 3.699, 8.085], [9.185, 4.072, 5.825], [4.521, 4.021, 10.573], [1.36, 8.481, 9.691], [9.37, 7.528, 9.718], [7.765, 7.709, 9.697], [2.905, 9.26, 7.817], [3.891, 8.886, 10.294], [5.462, 3.505, 9.379], [2.638, 9.424, 9.397], [1.441, 1.63, 7.52], [7.373, 2.01, 6.004], [2.531, 6.176, 7.535], [7.741, 3.559, 6.456], [5.068, 5.57, 7.814], [2.299, 7.861, 5.594], [6.284, 1.317, 8.276], [4.094, 9.32, 11.851], [1.232, 3.207, 9.806], [6.971, 6.445, 10.343], [3.81, 3.872, 17.834], [5.515, 8.845, 12.403], [8.574, 0.166, 7.546], [7.046, 9.308, 12.101], [7.752, 3.458, 8.111], [5.312, 4.139, 17.242], [6.768, 2.62, 9.151], [7.883, 7.089, 13.795], [7.751, 1.835, 12.169], [7.122, 0.737, 7.019], [2.515, 6.272, 5.917], [0.587, 4.054, 7.54], [6.305, 8.335, 17.295], [6.71, 6.331, 13.017], [3.646, 5.288, 9.99], [2.121, 0.061, 5.616], [1.067, 1.28, 5.951], [6.853, 5.461, 11.656], [4.037, 5.784, 5.44], [10.129, 0.573, 5.617], [0.767, 5.925, 10.494], [3.575, 5.255, 8.369], [0.416, 9.106, 7.041], [7.284, 2.243, 10.644], [7.108, 8.424, 6.62], [8.187, 4.581, 11.715], [5.492, 5.781, 6.254], [1.964, 9.177, 6.491], [7.393, 9.026, 10.557], [2.469, 5.972, 16.408], [1.657, 3.068, 8.257], [7.347, 8.009, 8.18], [2.855, 1.38, 11.175], [7.976, 6.544, 17.712], [6.373, 9.893, 6.461], [5.76, 5.456, 16.469], [3.619, 2.794, 11.08], [0.336, 7.439, 10.384], [0.985, 2.749, 5.242], [1.237, 5.369, 5.369], [7.126, 0.361, 12.386], [6.233, 7.219, 5.988], [6.572, 4.59, 5.928], [0.334, 4.105, 5.94], [8.096, 8.532, 13.072], [2.838, 9.054, 20.053], [2.402, 8.168, 22.937], [0.639, 3.234, 24.752], [4.151, 7.054, 23.224], [5.897, 5.648, 22.738], [0.656, 1.658, 21.082], [4.178, 1.159, 21.027], [7.656, 0.427, 24.689], [6.041, 0.442, 20.503], [4.147, 3.238, 24.75], [0.646, 0.425, 24.695], [4.145, 1.803, 23.226], [5.414, 9.07, 19.791], [0.651, 7.051, 23.231], [9.354, 5.497, 20.544], [7.643, 3.237, 24.748], [7.864, 9.624, 20.131], [0.876, 4.291, 20.547], [0.615, 9.876, 14.149], [9.538, 7.299, 19.342], [9.394, 4.387, 24.325], [1.316, 1.023, 16.35], [3.118, 2.139, 17.056], [2.39, 0.391, 22.74], [9.338, 0.387, 20.64], [7.575, 6.767, 20.941], [7.756, 2.89, 18.886], [2.393, 4.386, 24.326], [2.336, 0.473, 20.571], [5.895, 2.919, 22.93], [1.028, 7.995, 19.675], [4.144, 5.678, 24.692], [0.641, 1.801, 23.223], [4.158, 8.486, 24.752], [7.3, 7.899, 19.161], [0.691, 6.726, 21.164], [5.896, 4.388, 24.32], [7.651, 8.487, 24.75], [5.902, 8.171, 22.929], [5.931, 5.176, 20.588], [4.221, 8.939, 15.28], [9.394, 5.647, 22.745], [2.612, 5.287, 20.734], [9.454, 4.244, 18.961], [9.404, 9.639, 24.321], [9.405, 8.169, 22.937], [9.904, 6.73, 15.936], [5.585, 6.66, 19.204], [2.216, 1.641, 18.939], [0.656, 8.484, 24.758], [9.078, 0.767, 15.551], [7.124, 1.789, 15.538], [0.516, 2.89, 19.16], [7.647, 1.803, 23.219], [5.904, 9.636, 24.32], [0.92, 7.846, 17.683], [2.536, 6.546, 19.125], [5.899, 0.394, 22.738], [7.642, 5.679, 24.698], [7.651, 7.054, 23.225], [4.148, 0.427, 24.694], [2.392, 2.915, 22.94], [9.4, 0.394, 22.734], [2.388, 5.643, 22.742], [7.696, 4.224, 20.728], [4.211, 4.203, 20.812], [4.044, 6.879, 21.11], [6.376, 1.401, 18.898], [0.645, 5.676, 24.702], [2.403, 9.636, 24.326], [4.098, 0.354, 17.155], [9.393, 2.921, 22.932], [3.766, 8.102, 17.777], [1.796, 4.484, 15.988], [1.152, 7.186, 14.165], [9.461, 1.588, 19.052], [4.934, 9.471, 16.574], [9.239, 6.126, 13.57], [7.38, 8.922, 16.186], [4.203, 7.86, 19.448], [0.467, 9.753, 20.357], [9.367, 1.702, 12.04], [7.671, 1.561, 21.141], [2.87, 8.626, 12.692], [1.24, 3.546, 17.402], [6.768, 6.603, 16.561], [5.407, 2.723, 16.329], [10.482, 6.15, 14.582], [7.403, 7.467, 15.3], [9.576, 7.459, 17.34], [0.191, 0.815, 15.126], [0.222, 8.169, 11.894], [6.177, 4.164, 18.68], [7.981, 2.826, 16.936], [2.833, 3.278, 15.363], [0.585, 4.744, 14.88], [0.194, 3.998, 12.132], [6.53, 10.298, 15.849], [0.791, 4.412, 10.651], [8.784, 8.932, 17.106], [3.884, 0.418, 12.004], [9.409, 4.93, 12.489], [1.235, 8.514, 13.234], [2.431, 7.06, 17.497], [0.309, 2.225, 14.142]]}, "structure_after_r2SCAN": {"cell_angstrom": [10.5, 10.5, 30.0], "elements": "Si O Si O O O O O O Si O O Si O O O Si O O O Si O O O Si O O O O O Si O Si Si Si Si Si Si O O O O O Si Si O O O Si O O Si O Si Si O O Si O Si O O O O Si O O O O O Si O O O O Hf O O O O Hf O O Hf O Hf Hf O O O O O Hf O Hf O Hf O Hf Hf Hf O Hf O Hf O Hf O Hf O O Hf O O Hf O Hf O O O O O O Hf Hf Hf Hf O O O O Hf O O O O O O O O O Hf O O O V O O V O Be V O O O O O Be O Be O V V O O O O O O O Be O O Be V Be O", "tags": "110101100111101110000000111110101111000111001001001010011001101110010001122221121222121211112112111212122211222112112211121112211222222211112212111111111111111111111111111111111", "positions_angstrom": [[0.33, 2.377, 12.471], [7.609, 2.468, 13.626], [9.562, 9.841, 6.53], [5.548, 4.642, 11.709], [8.583, 8.67, 5.922], [1.622, 1.551, 12.024], [2.568, 0.5, 9.84], [3.155, 3.699, 8.085], [9.185, 4.072, 5.825], [4.573, 4.046, 10.585], [1.412, 8.49, 9.718], [9.413, 7.546, 9.726], [7.811, 7.763, 9.691], [2.905, 9.26, 7.817], [3.974, 8.881, 10.248], [5.506, 3.506, 9.402], [2.689, 9.424, 9.394], [1.441, 1.63, 7.52], [7.373, 2.01, 6.004], [2.531, 6.176, 7.535], [7.741, 3.559, 6.456], [5.068, 5.57, 7.814], [2.299, 7.861, 5.594], [6.284, 1.317, 8.276], [4.21, 9.303, 11.798], [1.255, 3.203, 9.809], [6.995, 6.556, 10.419], [4.159, 3.815, 17.82], [5.632, 8.827, 12.346], [8.574, 0.166, 7.546], [7.163, 9.302, 12.072], [7.752, 3.458, 8.111], [5.664, 4.076, 17.235], [6.795, 2.606, 9.153], [8.061, 7.044, 13.775], [7.885, 1.8, 12.138], [7.122, 0.737, 7.019], [2.515, 6.272, 5.917], [0.587, 4.054, 7.54], [6.662, 8.291, 17.299], [6.843, 6.261, 13.102], [3.67, 5.284, 9.993], [2.121, 0.061, 5.616], [1.067, 1.28, 5.951], [6.921, 5.497, 11.668], [4.037, 5.784, 5.44], [10.129, 0.573, 5.617], [0.799, 5.926, 10.5], [3.575, 5.255, 8.369], [0.416, 9.106, 7.041], [7.34, 2.211, 10.643], [7.108, 8.424, 6.62], [8.268, 4.631, 11.638], [5.492, 5.781, 6.254], [1.964, 9.177, 6.491], [7.504, 9.123, 10.514], [2.813, 5.918, 16.344], [1.657, 3.068, 8.257], [7.347, 8.009, 8.18], [2.967, 1.37, 11.169], [8.324, 6.478, 17.732], [6.373, 9.893, 6.461], [6.117, 5.396, 16.472], [3.694, 2.803, 11.103], [0.379, 7.444, 10.385], [0.985, 2.749, 5.242], [1.237, 5.369, 5.369], [7.266, 0.339, 12.454], [6.233, 7.219, 5.988], [6.572, 4.59, 5.928], [0.334, 4.105, 5.94], [8.206, 8.461, 12.993], [3.262, 8.985, 20.035], [2.844, 8.059, 22.9], [1.081, 3.126, 24.715], [4.593, 6.946, 23.187], [6.339, 5.539, 22.701], [1.086, 1.583, 21.043], [4.609, 1.078, 20.987], [8.097, 0.319, 24.652], [6.48, 0.376, 20.454], [4.589, 3.13, 24.714], [1.088, 0.317, 24.658], [4.587, 1.695, 23.189], [5.824, 9.011, 19.756], [1.093, 6.943, 23.194], [9.789, 5.407, 20.495], [8.085, 3.129, 24.711], [8.296, 9.561, 20.106], [1.305, 4.22, 20.488], [0.831, 9.864, 14.143], [9.964, 7.192, 19.308], [9.836, 4.278, 24.288], [1.64, 1.033, 16.284], [3.496, 2.105, 16.971], [2.832, 0.282, 22.704], [9.766, 0.336, 20.591], [7.992, 6.688, 20.908], [8.174, 2.856, 18.791], [2.835, 4.278, 24.289], [2.766, 0.41, 20.517], [6.337, 2.81, 22.894], [1.447, 7.933, 19.63], [4.586, 5.57, 24.655], [1.083, 1.692, 23.186], [4.599, 8.378, 24.715], [7.698, 7.852, 19.141], [1.141, 6.659, 21.122], [6.338, 4.28, 24.283], [8.093, 8.378, 24.713], [6.344, 8.062, 22.892], [6.361, 5.102, 20.554], [4.642, 8.826, 15.208], [9.836, 5.538, 22.708], [3.043, 5.219, 20.689], [9.88, 4.188, 18.902], [9.846, 9.531, 24.284], [9.847, 8.06, 22.9], [10.195, 6.593, 15.94], [5.98, 6.602, 19.173], [2.63, 1.574, 18.88], [1.098, 8.375, 24.721], [9.364, 0.705, 15.654], [7.45, 1.738, 15.507], [0.94, 2.819, 19.099], [8.088, 1.694, 23.182], [6.346, 9.528, 24.284], [1.302, 7.767, 17.636], [2.966, 6.498, 19.078], [6.34, 0.286, 22.701], [8.084, 5.571, 24.66], [8.093, 6.946, 23.188], [4.59, 0.319, 24.657], [2.834, 2.806, 22.903], [9.842, 0.285, 22.697], [2.829, 5.534, 22.705], [8.128, 4.152, 20.677], [4.636, 4.138, 20.793], [4.463, 6.803, 21.074], [6.837, 1.318, 18.848], [1.087, 5.567, 24.665], [2.844, 9.528, 24.289], [4.426, 0.281, 17.037], [9.835, 2.813, 22.895], [4.135, 8.051, 17.727], [2.124, 4.44, 15.9], [1.326, 7.142, 14.143], [9.871, 1.544, 19.004], [5.293, 9.394, 16.52], [9.413, 6.074, 13.55], [7.732, 8.868, 16.199], [4.61, 7.786, 19.397], [0.887, 9.698, 20.268], [9.494, 1.662, 11.949], [8.105, 1.479, 21.119], [3.001, 8.594, 12.655], [1.608, 3.505, 17.333], [7.112, 6.557, 16.574], [5.733, 2.644, 16.336], [10.691, 6.054, 14.529], [7.726, 7.436, 15.31], [9.954, 7.368, 17.334], [0.448, 0.801, 15.123], [0.312, 8.148, 11.918], [6.546, 4.081, 18.666], [8.321, 2.85, 16.85], [3.185, 3.248, 15.286], [0.894, 4.68, 14.806], [0.267, 3.974, 12.122], [6.883, 10.237, 15.836], [0.847, 4.414, 10.644], [9.144, 8.84, 17.124], [4.004, 0.4, 11.986], [9.496, 4.911, 12.43], [1.377, 8.476, 13.214], [2.806, 6.998, 17.438], [0.408, 2.189, 14.106]]}, "run_times": ["melt and quench of 2 cells with the learned potential PET-MAD, 64 runs (177 atoms): 2,160 to 5,797 s each on 4 vCPUs (AMD EPYC, Intel Xeon).", "r²SCAN relaxation, 128 runs (177 atoms): 133 to 955 s each on 16 vCPUs (AMD EPYC, Intel Xeon).", "HSE06 single point, 4 runs (177 atoms): 702 to 1,275 s each on 16 vCPUs (AMD EPYC, Intel Xeon)."]}